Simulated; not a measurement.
{"formula": "Na2PdC2", "space_group": "P-3m1", "property": "Seebeck coefficient against doping and temperature", "of": {"carriers": "holes"}, "method": {"name": "Boltzmann equation at a constant relaxation time, on r²SCAN's bands with spin–orbit coupling", "program": "The DFT code and BoltzTraP2 26.3.1", "known_error": "In our tests on 18 doped crystals with gaps under 1 eV in r²SCAN, it missed 76 measured coefficients by 24 μV/K in the median, and nine in ten by under 100."}, "notes": ["BoltzTraP2 interpolated the bands from 503 k-points that symmetry leaves distinct, and misses further points near the edges by about 1 meV.", "Each mass is that of one parabolic band with as many holes and the same conductivity or Seebeck coefficient. Those are of the holes alone, and count the undoped crystal's own among them.", "While one sign of carrier conducts, the coefficient depends on how the relaxation time changes with energy, and not on its length. The second set of values has scattering in proportion to the density of states, which in doped crystals missed measurements by more, nearly always falling short, and sometimes had the wrong sign.", "Doping only moves the Fermi level in the static crystal's bands, which is crude at 10²¹ per cm³. Phonon drag and polarons are left out, and whether the crystal can be so doped or so heated isn't calculated.", "The remaining notes are on the crystal's structure and ground state.", "In an intermetallic compound, boride, carbide or silicide of a transition metal, the gap in r²SCAN can be too wide as well as too narrow."], "caution": "Some of these results are doubtful; see the notes after them.", "structure": {"cell": {"a": 4.44, "c": 5.245}, "sites": [["Na", "2d", "1/3", "2/3", 0.2812], ["Pd", "1a", 0, 0, 0], ["C", "2c", 0, 0, 0.3799]], "relaxed_in": "r²SCAN", "starting_structure": "a calculated one from the Materials Project"}, "values": {"net_doping_per_cm3": [1e+18, 1e+19, 1e+20, 1e+21], "seebeck_coefficient_microvolt_per_K": {"300 K": [647, 450, 263, 122], "600 K": [768, 571, 375, 193], "900 K": [135, 605, 428, 236]}, "seebeck_coefficient_with_scattering_by_density_of_states_microvolt_per_K": {"300 K": [546, 350, 168, 62], "600 K": [654, 475, 282, 121], "900 K": [-529, 302, 350, 173]}, "seebeck_coefficient_by_axis_microvolt_per_K": {"a": {"300 K": [607, 411, 228, 139], "600 K": [816, 630, 438, 279], "900 K": [-397, 596, 508, 316]}, "c": {"300 K": [649, 452, 265, 121], "600 K": [765, 567, 371, 187], "900 K": [318, 606, 420, 228]}}, "conductivity_over_relaxation_time_1e18_per_ohm_m_s": {"300 K": [0.034, 0.34, 3.4, 33], "600 K": [0.031, 0.31, 3.1, 30], "900 K": [0.067, 0.29, 2.8, 27]}, "conductivity_over_relaxation_time_by_axis_1e18_per_ohm_m_s": {"a": {"300 K": [0.003, 0.029, 0.27, 1.9], "600 K": [0.0028, 0.028, 0.28, 2.9], "900 K": [0.026, 0.039, 0.36, 3.8]}, "c": {"300 K": [0.096, 0.96, 9.6, 94], "600 K": [0.089, 0.89, 8.8, 85], "900 K": [0.15, 0.78, 7.7, 74]}}, "undoped_seebeck_coefficient_microvolt_per_K": {"600 K": -425, "900 K": -290}, "undoped_seebeck_coefficient_with_scattering_by_density_of_states_microvolt_per_K": {"600 K": -794, "900 K": -538}, "undoped_seebeck_coefficient_by_axis_microvolt_per_K": {"a": {"600 K": -813, "900 K": -541}, "c": {"600 K": -194, "900 K": -135}}, "undoped_conductivity_over_relaxation_time_1e18_per_ohm_m_s": {"600 K": 0.002, "900 K": 0.08}, "undoped_conductivity_over_relaxation_time_by_axis_1e18_per_ohm_m_s": {"a": {"600 K": 0.0011, "900 K": 0.046}, "c": {"600 K": 0.0038, "900 K": 0.15}}, "undoped_carriers_of_each_sign_per_cm3": {"600 K": 1.5e+16, "900 K": 6.2e+17}, "fermi_level_below_the_valence_band_top_eV": {"300 K": [-0.12, -0.06, 0.01, 0.1], "600 K": [-0.31, -0.19, -0.07, 0.07], "900 K": [-0.51, -0.35, -0.17, 0.02]}, "conductivity_mass_in_electron_masses": {"300 K": [0.83, 0.83, 0.83, 0.87], "600 K": [0.9, 0.9, 0.9, 0.93], "900 K": [1.0, 1.0, 1.0, 1.0]}, "seebeck_mass_in_electron_masses": {"300 K": [3.3, 3.3, 3.5, 4.6], "600 K": [4.2, 4.2, 4.3, 4.5], "900 K": [4.3, 4.3, 4.3, 4.3]}, "highest_power_factor_over_relaxation_time_1e10_W_per_m_K2_s": {"300 K": 48, "600 K": 110, "900 K": 150}, "doping_at_that_power_factor_per_cm3": {"300 K": 1e+21, "600 K": 1e+21, "900 K": 1e+21}, "seebeck_coefficient_at_that_power_factor_microvolt_per_K": {"300 K": 122, "600 K": 193, "900 K": 236}, "gap_of_these_bands_eV": 0.94}, "ground_state": {"method": "r²SCAN", "program": "dft", "energy_above_hull_meV_per_atom": 23, "magnetic_order": "none"}, "notes_on_the_results": {"notes": ["The undoped crystal's own electrons and holes change the coefficient by 10 μV/K or more up to 10¹⁹ per cm³ at 900 K, and the second set's often at heavier doping and lower temperature too. Those values hang on the gap, and on giving electrons and holes the same relaxation time. r²SCAN usually makes a gap too narrow. HSE06 gives these bands a gap of 1.49 eV.", "The bands have a gap of 0.94 eV, against a gap of 1.02 eV without spin–orbit coupling.", "Within 0.3 eV of their top, the valence bands have maxima at A (one valley), at A (one valley, 0.14 eV lower), at K (2 valleys, 0.16 eV lower) and at H (2 valleys, 0.26 eV lower). Valleys with a barrier of under 15 meV between them count as one.", "The undoped values hang on the gap, and the coefficient above all on the assumption that electrons and holes have the same relaxation time. At 600 K they hold only for a perfect crystal, since a real one's defects can outnumber so few carriers. At 300 K the gap is too wide for the sums to give them.", "The values without an axis are for grains of all orientations side by side. It can conduct under 5% as well in the plane of a and b as it does at best, so the coefficient there is of little use, and a few carriers of the other sign can set it.", "The highest power factor is sought among the dopings of 10¹⁷ to 10²¹ per cm³ that give the coefficient the carriers' own sign, and leave the Fermi level within 0.5 eV of the gap. At 300, 600 and 900 K it is still rising at one of those limits."]}, "run_times": {"this_property": ["r²SCAN+SOC single point with band energies, 3 runs (5 atoms, 5×5×5 k-mesh): from 12 s (bands at 60 k-points) to 30 s (bands at 228 k-points) on 4 vCPUs (Intel Xeon 6975P-C), summing to 58 s.", "BoltzTraP2, band interpolation and Boltzmann transport (5 atoms, 6 bands, 503 irreducible k-points): 12 s on 4 vCPUs (AMD EPYC).", "BoltzTraP2, band interpolation and search for valleys (5 atoms, 6 bands, 503 irreducible k-points): 5 s on 4 vCPUs (AMD EPYC).", "Together these used 5.0 vCPU-minutes."]}}